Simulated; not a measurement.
{"formula": "Sc8CO3S3", "space_group": "R-3m", "property": "Bader charges", "method": {"name": "r²SCAN, with Bader's analysis of an all-electron density by linearised augmented plane waves (LAPW), on the structure that was relaxed by PAW", "program": "The DFT code, after a first analysis in the DFT code", "known_error": "LAPW is used since a first analysis by PAW showed a very flat density between the atoms. There a small change of the density can create, remove or multiply the electrons outside the atoms, and the DFT code warns that even a small error or strain can change an atom's charge by over 1 e. We give no figure for LAPW's own error, and these values are for one functional, one volume and one k-mesh, and for its default basis. A larger basis can still change or remove a faint maximum."}, "notes": ["Sites are numbered by element in the order of the structure's list, and are given only where an element's atoms differ by 0.05 e or more.", "A Bader charge is not an oxidation state: in a salt it's usually smaller, and in an alloy it also counts how the atoms share the space.", "Our own script averages the atoms' charges, and gives any maximum of the density on a bond between two like atoms of a non-metal or metalloid to those atoms.", "Electrons between the atoms, as in an electride, count as an atom's unless the density has a maximum there."], "structure": {"cell": {"a": 6.707, "c": 17.192}, "sites": [["Sc", "6c", 0, 0, 0.2665], ["Sc", "18h", 0.1656, 0.8344, 0.0702], ["C", "3a", 0, 0, 0], ["O", "9e", 0.5, 0, 0], ["S", "9d", 0.5, 0, 0.5]], "relaxed_in": "r²SCAN", "starting_structure": "a calculated one from the Alexandria database"}, "values": {"mean_charges_e": {"Sc": 1.51, "C": -2.3, "O": -1.59, "S": -1.6}, "charges_of_unlike_sites_e": {"Sc1": 1.63, "Sc2": 1.47}, "mean_basin_volumes_Å3": {"Sc": 11.8, "C": 17.2, "O": 13.2, "S": 23.3}, "electrons_outside_the_atoms_per_formula_unit": 0.2}, "ground_state": {"method": "r²SCAN", "program": "dft", "energy_above_hull_meV_per_atom": 91, "magnetic_order": "none"}, "notes_on_the_results": {"notes": ["The density has maxima away from the nuclei, whose 0.20 electrons per formula unit belong to no atom.", "Those maxima are faint: on the way to a nearby nucleus the density falls by at most 0.28%. The charges of a formula unit's atoms add up to the electrons outside the atoms, and so depend on them too.", "No other run in this record confirms LAPW's figures."]}, "run_times": {"this_property": ["r²SCAN single point with Bader charges (15 atoms, 432 k-points): 11 s on 16 vCPUs (Intel Xeon).", "r²SCAN all-electron LAPW single point with Bader charges (15 atoms, 432 k-points): 2.8 min on 4 vCPUs (Intel Xeon).", "Together these used 14 vCPU-minutes."]}}